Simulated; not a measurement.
{"formula": "V3MoGa2C2", "space_group": "P3m1", "property": "magnetic moments under pressure", "method": {"name": "r²SCAN, from cells of slightly less and more volume with the shape and atoms relaxed, at 0 K", "program": "dft", "known_error": "In our tests of r²SCAN on three strongly magnetic metals, the net moment's fall with pressure was within 12% of the measured one in two of them, but three times too small in YFe₂, and in 29 crystals whose d ln m/d ln V was 1 or more, another meta-GGA found no magnetic order in half, and typically differed by a factor of two in the rest."}, "caution": "Some of these results are doubtful; see the notes after them.", "values": {"log_moment_slope_with_log_volume": null, "hydrostatic_bulk_modulus_GPa": 190}, "structure": {"cell": {"a": 2.955, "c": 12.846}, "sites": [["V", "1a", 0, 0, 0], ["V", "1a", 0, 0, 0.3232], ["V", "1b", "1/3", "2/3", 0.4919], ["Mo", "1b", "1/3", "2/3", 0.8211], ["Ga", "1a", 0, 0, 0.6533], ["Ga", "1b", "1/3", "2/3", 0.1614], ["C", "1c", "2/3", "1/3", 0.4075], ["C", "1c", "2/3", "1/3", 0.9174]], "relaxed_in": "r²SCAN", "starting_structure": "a calculated one from the Open Quantum Materials Database"}, "ground_state": {"method": "r²SCAN", "program": "dft", "energy_above_hull_meV_per_atom": 25, "magnetic_order": "ferromagnetic", "kind_of_order_is_decided_in_this_method": false}, "notes_on_the_results": {"notes": ["With 2% less and more volume (steps of 0.02 in ln V), and the shape and atoms relaxed, in the same magnetic order, the pressure changes by +3.91 and −3.68 GPa, which is a bulk modulus of 190 GPa. Each 1% of volume changes a by 0.36% and c by 0.29%.", "The integral of the spin density's size, which is 0.07 μB per atom, changes by −60.84% when squeezed and by +22.19% when stretched. Those make no single slope, as where the spin state changes. The squeezed side alone gives a d ln m/d ln V of 30.42 and the stretched side 11.09, and neither counts as a result.", "The remaining notes are on the crystal's structure and ground state.", "The magnetic order is undecided, since the lowest states are too close to rank with confidence. DFT often gives a metal weak moments that the real one lacks, so this one's may not be real."]}, "run_times": {"this_property": ["r²SCAN relaxation in a fixed cell, 6 runs (8 atoms, 972 k-points, spin-polarised): from 20 s (1 step) to 2.1 min (4 steps) on 16 vCPUs, summing to 4.5 min."]}}